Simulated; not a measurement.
{"formula": "Ti2AuIn", "space_group": "P4/mmm", "property": "a calculation that gave no result", "of": {"calculation": "magnetocrystalline anisotropy", "settings": {"functional": "r2SCAN", "self-consistent": false}}, "method": {"name": "magnetocrystalline anisotropy, for the crystal as relaxed in r²SCAN", "program": "dft"}, "notes": ["The remaining notes are on the crystal's structure and ground state.", "r²SCAN can give a metal moments that are too large, or that the real one lacks, and can choose the wrong order."], "caution": "The crystal's structure or ground state is in some doubt; see the notes after the results.", "structure": {"cell": {"a": 4.09, "c": 4.278}, "sites": [["Ti", "2e", 0, 0.5, 0.5], ["Au", "1a", 0, 0, 0], ["In", "1c", 0.5, 0.5, 0]], "relaxed_in": "r²SCAN", "starting_structure": "a calculated one from the Alexandria database"}, "ground_state": {"method": "r²SCAN", "program": "dft", "energy_above_hull_meV_per_atom": 0, "magnetic_order": "ferromagnetic", "kind_of_order_is_decided_in_this_method": false}, "notes_on_the_results": {"notes": ["The anisotropy is not settled, since the spins' response to spin–orbit coupling could not be solved.", "The remaining notes are on the crystal's structure and ground state.", "The magnetic order is undecided, since the lowest states are too close to rank with confidence."]}, "run_times": {"this_calculation": ["r²SCAN single point with force-theorem magnetic anisotropy, stopped by an error (4 atoms, 9×9×9 k-mesh, spin-polarised): 13 s on 16 vCPUs (AMD EPYC)."]}}